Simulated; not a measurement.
{"formula": "MnV3O9", "space_group": "C2/c", "property": "orbital make-up of the electronic states", "method": {"name": "r²SCAN+U (U = 1.7 eV on Mn and 1 eV on V), with Löwdin's projections of the states", "program": "our DFT code", "known_error": "In our tests on eleven compounds of Cr to Ni, VASP's U, which acts on other orbitals than our DFT code's, gave the d states 1 to 9 points more of the valence edge, in one made the lowest empty state another band's, and moved the d states' centre up by up to 0.4 eV and the anion's p down by up to 0.6 in the five where those were compared, while another choice of orbitals often changes a share by 10 to 60% of itself."}, "notes": ["Our DFT code projects the states on free atoms' orbitals, made orthogonal by Löwdin's method, and our own script averages over energy, so counts and shares are approximate.", "A shell's centre is the mean energy of the middle 80% of its filled states, over all its element's atoms, and its marks are the means around their 10% and 90% points. Its count includes its share of the bonds, so a formally empty shell has one too.", "What a shell has below the lowest energy that is counted, as in the 2s bands of N, O and F, is left out, so its count can be short.", "Energies are from the valence-band top, and states are counted down to −12 eV. A shell may have gaps between its marks, so its centre is a mean and needn't be a level. Weight in a distant band can pull a mark far out, and the centre too.", "The U lowers the filled states of the shell that it acts on and raises the empty ones, so these figures depend on its size.", "The shares of the highest filled and the lowest empty state are means over any states that are degenerate with them. Those within 0.3 eV can differ, since a flatter band nearby can outweigh that state.", "The rest of the states lies in shells that aren't named, such as most elements' outer s, or in no orbital, as between the atoms. Most metals' empty p shells aren't projected on, so their neighbours' counts and shares take in part of that weight.", "The remaining notes are on the crystal's structure and ground state.", "In our tests on oxides, the gap in r²SCAN with a U missed measured ones by 0.5 eV on average, and was about as often too wide as too narrow.", "r²SCAN+U can choose the wrong magnetic order, or give one to a crystal that really has none."], "caution": "The crystal's structure or ground state is in some doubt; see the notes after the results.", "structure": {"cell": {"a": 14.047, "b": 6.94, "c": 10.158, "beta": 127.87}, "sites": [["Mn", "4c", 0.25, 0.25, 0], ["V", "4e", 0, 0.4785, 0.25], ["V", "8f", 0.1234, 0.0982, 0.1901], ["O", "4a", 0, 0, 0], ["O", "8f", 0.0742, 0.3299, 0.2011], ["O", "8f", 0.103, 0.3851, 0.9133], ["O", "8f", 0.1595, 0.0418, 0.8504], ["O", "8f", 0.237, 0.1235, 0.1865]], "relaxed_in": "r²SCAN+U (U = 1.7 eV on Mn and 1 eV on V)", "starting_structure": "a calculated one from the Alexandria database"}, "values": {"filled_shells": {"Mn 3d": {"electrons_per_atom": 4.8, "centre_eV": -3.71, "lower_mark_eV": -5.4, "upper_mark_eV": -0.9}, "V 3d": {"electrons_per_atom": 2.9, "centre_eV": -4.12, "lower_mark_eV": -5.3, "upper_mark_eV": -2.3}, "O 2p": {"electrons_per_atom": 4.8, "centre_eV": -3.16, "lower_mark_eV": -5.2, "upper_mark_eV": -1.3}}, "shares_within_0.3_eV_of_the_valence_band_top_percent": {"O 2p": 47, "Mn 3d": 38, "V 3d": 10, "the rest": 5}, "shares_within_0.3_eV_of_the_conduction_band_bottom_percent": {"Mn 3d": 40, "V 3d": 30, "O 2p": 22, "the rest": 8}, "shares_of_the_highest_filled_state_percent": {"O 2p": 49, "Mn 3d": 38, "V 3d": 8, "the rest": 5}, "shares_of_the_lowest_empty_state_percent": {"Mn 3d": 37, "V 3d": 35, "O 2p": 20, "the rest": 7}}, "ground_state": {"method": "r²SCAN+U", "program": "our DFT code", "energy_above_hull_meV_per_atom": 10, "magnetic_order": "antiferromagnetic"}, "notes_on_the_results": {"notes": ["The remaining notes are on the crystal's structure and ground state.", "The electrons with a U may settle in several states, and this is the lowest that a search found in this cell."]}, "run_times": {"this_property": ["Our DFT code, r²SCAN+U single point with density of states (52 atoms, 36 k-points, 240-point k-mesh for the density of states, spin-polarised): 13 min on 16 vCPUs (AMD EPYC)."]}}